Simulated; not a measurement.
{"formula": "LaAu2Sn", "space_group": "P6_3/mmc", "property": "orbital make-up of the electronic states", "method": {"name": "r²SCAN, with Löwdin's projections of the states", "program": "our DFT code", "known_error": "In our tests on 61 crystals, our DFT code and VASP agreed within 0.05 eV on a centre and 1 point on a share nine times in ten, but another choice of orbitals often changes a share by 10 to 60% of itself, and typically moves a centre by 0.1 eV, or by 0.3 for an early metal's d and 0.7 for a metal's p."}, "notes": ["Our DFT code projects the states on free atoms' orbitals, made orthogonal by Löwdin's method, and our own script averages over energy, so counts and shares are approximate.", "A shell's centre is the mean energy of the middle 80% of its filled states, over all its element's atoms, and its marks are the means around their 10% and 90% points. Its count includes its share of the bonds, so a formally empty shell has one too.", "Energies are from the Fermi level, and states are counted down to −12 eV, or −17 for La 5d, Sn 5s and Sn 5p. A shell may have gaps between its marks, so its centre is a mean and needn't be a level. Weight in a distant band can pull a mark far out, and the centre too.", "Densities of states are of both spins, and are converged to about 5%, except beside narrow peaks and in dips. Those at the Fermi level are averaged over about 0.1 eV, so beside a steep edge they take in its tail.", "The rest of the states lies in shells that aren't named, such as most elements' outer s, or in no orbital, as between the atoms. Most metals' empty p shells aren't projected on, so their neighbours' counts and shares take in part of that weight.", "The d shell of La is wide enough to take in part of the neighbours' states, so its weight in the filled states and at the Fermi level can be too high.", "The f shell of La is empty in the free atom, so its count is mixed in from other states, and its weight in the filled states and at the Fermi level depends much on the projection.", "These states are calculated without spin–orbit coupling, which would split Au 5d and Sn 5p."], "structure": {"cell": {"a": 4.76, "c": 9.847}, "sites": [["La", "2c", "1/3", "2/3", 0.25], ["Au", "4f", "1/3", "2/3", 0.5975], ["Sn", "2a", 0, 0, 0]], "relaxed_in": "r²SCAN", "starting_structure": "a calculated one from the Open Quantum Materials Database"}, "values": {"filled_shells": {"La 5d": {"electrons_per_atom": 2.2, "centre_eV": -2.66, "lower_mark_eV": -6.4, "upper_mark_eV": -0.2}, "La 4f": {"electrons_per_atom": 0.2, "centre_eV": -2.27, "lower_mark_eV": -5.3, "upper_mark_eV": -0.2}, "Au 5d": {"electrons_per_atom": 9.6, "centre_eV": -4.61, "lower_mark_eV": -5.6, "upper_mark_eV": -3.4}, "Sn 5s": {"electrons_per_atom": 1.5, "centre_eV": -7.21, "lower_mark_eV": -8.8, "upper_mark_eV": -2.1}, "Sn 5p": {"electrons_per_atom": 3.0, "centre_eV": -2.54, "lower_mark_eV": -5.8, "upper_mark_eV": -0.3}}, "states_at_the_fermi_level_per_eV_per_atom": 0.51, "mean_states_per_eV_per_atom_in_ranges_from_the_fermi_level": {"−1.5 to 0 eV": 0.56, "−0.3 to 0 eV": 0.61, "0 to 0.3 eV": 0.41, "0 to 1.5 eV": 0.31}, "shares_at_the_fermi_level_percent": {"La 5d": 37, "Sn 5p": 32, "Au 5d": 10, "La 4f": 4, "Sn 5s": 2, "the rest": 14}, "states_at_the_fermi_level_per_eV_per_atom_of_its_element": {"La 5d": 0.76, "La 4f": 0.078, "Au 5d": 0.1, "Sn 5s": 0.049, "Sn 5p": 0.66}}, "ground_state": {"method": "r²SCAN", "program": "our DFT code", "energy_above_hull_meV_per_atom": 1, "magnetic_order": "none"}, "notes_on_the_results": {"notes": ["Within 1.5 eV of the Fermi level the density of states, per eV and atom and averaged over about 0.1 eV, is highest (0.85) at −0.40 eV. It stays above half of that from −0.97 to +0.13 eV. Within 1.5 eV of the Fermi level it is lowest (0.21) at +0.95 eV."]}, "run_times": {"this_property": ["Our DFT code, r²SCAN single point with density of states (8 atoms, 324 k-points, 1,792-point k-mesh for the density of states): 41 s on 4 vCPUs (AMD EPYC)."]}}